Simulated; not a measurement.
{"formula": "NdB6", "space_group": "Pm-3m", "property": "the elastic constants, and the bulk, shear and Young's moduli", "method": {"name": "small strains, starting from the crystal as relaxed in r²SCAN+D3", "program": "our DFT code", "run_in": "r²SCAN+D3", "as_run": ["Our DFT code strained the relaxed crystal, in r²SCAN+D3."], "in_general": "The cell is strained slightly along each independent direction, its atoms are relaxed, and the elastic constants are read from the stresses, in the ground state's own method and magnetic order. The moduli are Hill's means for a dense polycrystal at 0 K. They say how a perfect crystal gives at first, and nothing of when it yields or breaks. Our DFT code, VASP or ABINIT gives the forces and stresses, and our own scripts fit the constants to them. Outside our DFT code they also relax the atoms, and they correct VASP's stress for its cutoff.", "caveats": ["Our PAW files hold the 4f electrons of Nd in the core, as those of a trivalent ion, so its 4f moments and levels are left out unless a method treats that shell by name."]}, "notes": ["Our DFT code strained the relaxed crystal, in r²SCAN+D3."], "structure": {"cell": {"a": 4.115}, "sites": [["Nd", "1a", 0, 0, 0], ["B", "6f", 0.1996, 0.5, 0.5]], "relaxed_in": "r²SCAN+D3", "starting_structure": "a measured one from the Crystallography Open Database"}, "values": {"bulk_modulus_in_GPa": 185, "shear_modulus_in_GPa": 122, "Young's_modulus_in_GPa": 299}, "notes_on_the_results": {"notes": ["Elastic constants in GPa (atoms relaxed under strains of about 2%): C₁₁ = 495, C₁₂ = 29.7, C₄₄ = 76.4.", "A polycrystal, by Hill's mean: bulk modulus 185 GPa, shear modulus 122 GPa, Young's modulus 299 GPa, Poisson's ratio 0.23."]}, "run_times": {"this_calculation": ["Our DFT code, r²SCAN+D3 relaxation in a fixed cell for the elastic constants, 2 runs (7 atoms, 17×17×17 k-mesh, 5 steps): 21 to 23 s each on 16 vCPUs (AMD EPYC)."]}}